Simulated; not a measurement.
{"material": "K₀.₅Na₀.₅Ta₀.₅Nb₀.₅O₃/K₀.₅Ag₀.₅TaO₃ on SrTiO₃(001)", "family": "junctions of perovskite oxides", "design": {"substrate": "SrTiO3", "face": "001", "first": "K0.5Na0.5Ta0.5Nb0.5O3", "second": "K0.5Ag0.5TaO3"}, "junction": "K₀.₅Na₀.₅Ta₀.₅Nb₀.₅O₃/K₀.₅Ag₀.₅TaO₃ on SrTiO₃(001)", "structure": "perovskite", "substrate": "SrTiO₃", "face": "(001)", "method": {"program": "dft", "version": "0.2.0 for most permittivities and relaxations of superlattices", "settings": "PAW at 520 eV. Each layer is relaxed in r²SCAN as a strained bulk crystal. Its band edges are those of a dielectric-dependent hybrid, which is PBE0 with its share of exact exchange set once to the inverse of the layer's electronic permittivity in r²SCAN. r²SCAN adds the shifts from a finer k-mesh and from spin–orbit coupling. The potentials at the atoms of an r²SCAN superlattice line up the two layers, whose middles are held while the interfaces relax, and the barriers are the mean of its two interfaces'."}, "check_against_measurements": {"summary": "The barrier for holes was compared with five measured junctions (Schafranek et al., 2011; Treske et al., 2015; Baniecki et al., 2017; Kim et al., 2019; Hoffmann et al., 2026), which are too few for a verdict. Two of the five are photoemission values that their authors think 0.3 and 0.4 eV too small, and two more junctions were left out since laboratories disagree. Its mean error was 0.58 eV in a value, more than the measured values' mean size of 0.34 eV, and 0.43 eV in a change between two junctions, which beats predicting no change (0.73 eV) only through one of the five. Two barriers calculated as 1.1 eV were measured as 0.16 and 0.30 eV, and one calculated as −0.54 eV as 0.15 eV. HSE06, which hadn't been chosen beforehand, did better on the same five, with 0.37 eV in a value and 0.16 eV in a change. The barrier for electrons did worse than predicting no change, with a mean error of 1.2 eV on six junctions, whose values were derived from valence offsets and gaps, or from tunnelling fits that their authors call underestimates (Kim et al., 2017 and 2019; Cho et al., 2021). Alloys and the gaps are unchecked.", "properties": {"barrier for holes": {"bar": "missed, with too few cases, an error in a change of 0.43 eV, against a bar of 0.35 and 0.73 for predicting no change, and an error in a value of 0.58 eV, against a bar of 0.17", "least_change_taken_as_resolved": "0.75 eV"}}, "failed": {"barrier for electrons": "an error in a change of 0.83 eV, against a bar of 0.13 and 0.27 for predicting no change"}}, "warnings": "An alloy is one small ordered cell, the interfaces are undoped, and the atoms don't vibrate. Whether a layer could be grown, or would relax its strain, separate or take another structure, is untested. Each bulk layer keeps a centre of inversion, so a ferroelectric is calculated unpolarised. The superlattice's free planes can polarise. In five junctions with a titanate, barring their moves in the plane changed the r²SCAN line-up by up to 0.05 eV. Relaxed in the DFT code's r²SCAN, eleven alloys' lattice constants lay from 0.1% below to 0.8% above the interpolated ones, so an alloy's strains can be out by that much. Two B cations in equal amounts are in rock-salt order, whose gap may be far from a random alloy's. The layers share an AO plane at one interface and a BO₂ plane at the other, and the barriers are the mean of the two. Those planes leave no charge even where the cations' valences differ, so any electron gas is left out.", "definitions": "The barrier for electrons is the second layer's conduction edge less the first's, and that for holes is the first's valence edge less the second's. Of the four methods, the last is the result, and the only one that the check against measurements speaks of. The substrate only sets the lattice in the plane. Strain is positive under tension, against a lattice that in an alloy is interpolated linearly between calculated ones.", "barriers_from_the_first_layer_into_the_second_eV": {"r²SCAN": {"electrons": 0.343, "holes": -0.342}, "HSE06": {"electrons": 0.371, "holes": -0.223}, "dielectric-dependent hybrid": {"electrons": 0.354, "holes": -0.297}, "that hybrid with spin–orbit coupling": {"electrons": 0.309, "holes": -0.339}}, "calculated_alignment": "staggered (type II)", "layers": [{"material": "K₀.₅Na₀.₅Ta₀.₅Nb₀.₅O₃", "is_an_ordered_model_of_an_alloy": true, "strains_along_the_cell_vectors_in_the_plane_percent": [-0.81, -0.81], "principal_strains_in_the_plane_percent": [-0.81, -0.81], "strain_along_the_growth_percent": 1.42, "mean_bonds_A": {"Ta–O": 1.974, "Nb–O": 1.976}, "mean_B_O_B_angles_degrees": {"in the plane": 167.7, "across the plane": 179.9}, "electronic_permittivity_r2scan": 5.16, "share_of_exact_exchange": 0.194, "orbitals_of_the_edges_r2scan": {"valence": {"O 2p": 0.999}, "conduction": {"O 2p": 0.02, "Ta 5d": 0.418, "Nb 4d": 0.562}}, "gap_eV": {"r²SCAN": 2.417, "HSE06": 3.337, "dielectric-dependent hybrid": 3.602, "that hybrid with spin–orbit coupling": 3.525}, "structure_before_relaxing_A": {"symbols": ["O", "O", "O", "O", "O", "O", "O", "O", "O", "O", "O", "O", "Ta", "Nb", "Nb", "Ta", "K", "Na", "K", "Na"], "cell": [[5.524, 0.0, 0.0], [0.0, 5.524, 0.0], [0.0, 0.0, 7.914434]], "positions": [[1.2429, 1.5191, -0.197855], [4.0049, 1.2429, 0.197855], [1.5191, 4.2811, -0.197855], [4.2811, 4.0049, 0.197855], [0.276209, 0.0, 1.978608], [2.485791, 2.762, 1.978608], [1.5191, 1.2429, 4.155071], [4.2811, 1.5191, 3.759362], [1.2429, 4.0049, 4.155071], [4.0049, 4.2811, 3.759362], [-0.276209, 0.0, 5.935825], [3.038209, 2.762, 5.935825], [0.0, 0.0, 0.0], [2.762, 2.762, 0.0], [0.0, 0.0, 3.957217], [2.762, 2.762, 3.957217], [2.762, 0.0, 1.978608], [0.0, 2.762, 1.978608], [2.762, 0.0, 5.935825], [0.0, 2.762, 5.935825]]}, "structure_after_relaxing_A": {"symbols": ["O", "O", "O", "O", "O", "O", "O", "O", "O", "O", "O", "O", "Ta", "Nb", "Nb", "Ta", "K", "Na", "K", "Na"], "cell": [[5.524, 0.0, 0.0], [0.0, 5.524, 0.0], [-0.000329, 0.001167, 7.987778]], "positions": [[1.217114, 1.545764, 7.986944], [4.00734, 1.246548, 0.000643], [1.516331, 4.278619, 7.987135], [4.306557, 3.979402, 0.000834], [0.000686, 0.000304, 1.99349], [2.760813, 2.762241, 2.00041], [1.515399, 1.245818, 3.994517], [4.306558, 1.545341, 3.992927], [1.217113, 3.979825, 3.994851], [4.008272, 4.279349, 3.993261], [5.522985, 0.000862, 5.994287], [2.762858, 2.762926, 5.987368], [-0.0, 0.0, -0.0], [2.762, 2.762, -0.0], [-0.000165, 0.000583, 3.993889], [2.761835, 2.762583, 3.993889], [2.761806, 0.000174, 1.997016], [0.000623, 2.762361, 1.996955], [2.761865, 0.000992, 5.990762], [-0.000952, 2.762805, 5.990823]]}}, {"material": "K₀.₅Ag₀.₅TaO₃", "is_an_ordered_model_of_an_alloy": true, "strains_along_the_cell_vectors_in_the_plane_percent": [-1.32, -1.32], "principal_strains_in_the_plane_percent": [-1.32, -1.32], "strain_along_the_growth_percent": 0.89, "mean_bonds_A": {"Ta–O": 1.978}, "mean_B_O_B_angles_degrees": {"in the plane": 167.6, "across the plane": 170.4}, "electronic_permittivity_r2scan": 5.35, "share_of_exact_exchange": 0.187, "orbitals_of_the_edges_r2scan": {"valence": {"O 2p": 0.479, "Ag 4d": 0.52}, "conduction": {"O 2p": 0.009, "Ta 5d": 0.967, "Ag 4d": 0.023}}, "gap_eV": {"r²SCAN": 2.417, "HSE06": 3.485, "dielectric-dependent hybrid": 3.659, "that hybrid with spin–orbit coupling": 3.496}, "structure_before_relaxing_A": {"symbols": ["O", "O", "O", "O", "O", "O", "O", "O", "O", "O", "O", "O", "Ta", "Ta", "Ta", "Ta", "K", "Ag", "K", "Ag"], "cell": [[5.524, 0.0, 0.0], [0.0, 5.524, 0.0], [0.0, 0.0, 7.980465]], "positions": [[1.2429, 1.5191, -0.199506], [4.0049, 1.2429, 0.199506], [1.5191, 4.2811, -0.199506], [4.2811, 4.0049, 0.199506], [0.276208, 0.0, 1.995116], [2.485792, 2.762, 1.995116], [1.2429, 1.5191, 4.189738], [4.0049, 1.2429, 3.790727], [1.5191, 4.2811, 4.189738], [4.2811, 4.0049, 3.790727], [-0.276208, 0.0, 5.985349], [3.038208, 2.762, 5.985349], [0.0, 0.0, 0.0], [2.762, 2.762, 0.0], [0.0, 0.0, 3.990232], [2.762, 2.762, 3.990232], [2.762, 0.0, 1.995116], [0.0, 2.762, 1.995116], [2.762, 0.0, 5.985349], [0.0, 2.762, 5.985349]]}, "structure_after_relaxing_A": {"symbols": ["O", "O", "O", "O", "O", "O", "O", "O", "O", "O", "O", "O", "Ta", "Ta", "Ta", "Ta", "K", "Ag", "K", "Ag"], "cell": [[5.524, 0.0, 0.0], [0.0, 5.524, 0.0], [0.0, 0.0, 7.987172]], "positions": [[1.25953, 1.502472, 7.810759], [4.018122, 1.256121, 0.000107], [1.505878, 4.267879, 7.987065], [4.26447, 4.021528, 0.176414], [0.088741, 0.142979, 1.996793], [2.618862, 2.673316, 1.996793], [1.25953, 1.502472, 4.17], [4.018122, 1.256121, 3.993479], [1.505878, 4.267879, 3.993693], [4.26447, 4.021528, 3.817173], [5.435259, -0.142979, 5.990379], [2.905138, 2.850684, 5.990379], [0.0, 0.0, -0.0], [2.762, 2.762, -0.0], [0.0, 0.0, 3.993586], [2.762, 2.762, 3.993586], [2.783319, -0.021387, 1.996793], [0.015, 2.747021, 1.996793], [2.740681, 0.021387, 5.990379], [-0.015, 2.776979, 5.990379]]}}], "superlattice": {"thicknesses_A": {"K₀.₅Ag₀.₅TaO₃": 22.0, "K₀.₅Na₀.₅Ta₀.₅Nb₀.₅O₃": 26.0}, "atoms_held": [1, 3, 6, 8, 11, 14, 17, 20, 23, 26, 29, 31, 34, 36, 39, 42, 45, 48, 51, 53, 56, 59, 63, 66, 70, 73, 76, 79, 82, 85, 89, 92, 95, 98, 102, 105, 108, 111, 115, 118], "structure_before_relaxing_A": {"symbols": ["O", "O", "O", "O", "O", "O", "O", "O", "O", "O", "O", "O", "O", "O", "O", "O", "O", "O", "O", "O", "O", "O", "O", "O", "O", "O", "O", "O", "O", "O", "O", "O", "O", "Ta", "Ta", "Ta", "Ta", "Ta", "Ta", "Ta", "Ta", "Ta", "Ta", "Ta", "K", "K", "K", "Ag", "Ag", "Ag", "K", "K", "Ag", "Ag", "Ag", "O", "O", "O", "O", "O", "O", "O", "O", "O", "O", "O", "O", "O", "O", "O", "O", "O", "O", "O", "O", "O", "O", "O", "O", "O", "O", "O", "O", "O", "O", "O", "O", "O", "O", "O", "O", "O", "O", "O", "Ta", "Ta", "Ta", "Nb", "Nb", "Nb", "Nb", "Nb", "Nb", "Nb", "Ta", "Ta", "Ta", "K", "K", "K", "Na", "Na", "Na", "K", "K", "K", "K", "Na", "Na", "Na"], "cell": [[5.524, 0.0, 0.0], [0.0, 5.524, 0.0], [-0.001069, 0.003793, 47.925001]], "positions": [[1.258461, 1.506265, 47.748588], [1.25953, 1.502472, 7.810759], [1.25953, 1.502472, 15.797931], [4.018122, 1.256121, 7.987279], [4.018122, 1.256121, 15.974451], [1.504809, 4.271672, 47.924894], [1.505878, 4.267879, 7.987065], [1.505878, 4.267879, 15.974237], [4.26447, 4.021528, 8.163586], [4.26447, 4.021528, 16.150758], [0.088741, 0.142979, 1.996793], [0.088741, 0.142979, 9.983965], [0.088741, 0.142979, 17.971137], [2.618862, 2.673316, 1.996793], [2.618862, 2.673316, 9.983965], [2.618862, 2.673316, 17.971137], [1.25953, 1.502472, 4.17], [1.25953, 1.502472, 12.157172], [1.25953, 1.502472, 20.144344], [4.018122, 1.256121, 3.993479], [4.018122, 1.256121, 11.980651], [4.018122, 1.256121, 19.967823], [1.505878, 4.267879, 3.993693], [1.505878, 4.267879, 11.980865], [1.505878, 4.267879, 19.968037], [4.26447, 4.021528, 3.817173], [4.26447, 4.021528, 11.804345], [4.26447, 4.021528, 19.791517], [5.435259, 5.381021, 5.990379], [5.435259, 5.381021, 13.977551], [2.905138, 2.850684, 5.990379], [2.905138, 2.850684, 13.977551], [2.905138, 2.850684, 21.964723], [0.0, 0.0, -0.0], [0.0, 5.524, 7.987172], [0.0, 5.524, 15.974344], [2.762, 2.762, 7.987172], [2.762, 2.762, 15.974344], [0.0, 5.524, 3.993586], [0.0, 5.524, 11.980758], [0.0, 5.524, 19.96793], [2.762, 2.762, 3.993586], [2.762, 2.762, 11.980758], [2.762, 2.762, 19.96793], [2.783319, 5.502613, 1.996793], [2.783319, 5.502613, 9.983965], [2.783319, 5.502613, 17.971137], [0.015, 2.747021, 1.996793], [0.015, 2.747021, 9.983965], [0.015, 2.747021, 17.971137], [2.740681, 0.021387, 5.990379], [2.740681, 0.021387, 13.977551], [5.509, 2.776979, 5.990379], [5.509, 2.776979, 13.977551], [5.509, 2.776979, 21.964723], [1.217361, 1.544889, 23.960834], [1.217032, 1.546056, 31.948612], [1.216703, 1.547223, 39.93639], [4.007258, 1.24684, 23.962311], [4.006929, 1.248007, 31.950089], [4.0066, 1.249174, 39.937867], [4.00734, 1.246548, 0.000643], [1.516578, 4.277744, 23.961025], [1.516249, 4.278911, 31.948803], [1.51592, 4.280078, 39.936581], [4.306475, 3.979694, 23.962502], [4.306146, 3.980861, 31.95028], [4.305817, 3.982028, 39.938058], [4.306557, 3.979402, 0.000834], [0.000604, 5.524596, 25.955158], [0.000275, 5.525763, 33.942936], [-5.4e-05, 5.52693, 41.930714], [2.760731, 2.762533, 25.962078], [2.760402, 2.7637, 33.949856], [2.760073, 2.764867, 41.937634], [1.515317, 1.24611, 27.956185], [1.514988, 1.247277, 35.943963], [1.514659, 1.248444, 43.931741], [4.306476, 1.545633, 27.954595], [4.306147, 1.5468, 35.942373], [4.305818, 1.547967, 43.930151], [1.217031, 3.980117, 27.956519], [1.216702, 3.981284, 35.944297], [1.216373, 3.982451, 43.932075], [4.00819, 4.279641, 27.954929], [4.007861, 4.280808, 35.942707], [4.007532, 4.281975, 43.930485], [5.523232, 5.523987, 21.968177], [5.522903, 5.525154, 29.955955], [5.522574, 5.526321, 37.943733], [5.522245, 5.527488, 45.931511], [2.762776, 2.763218, 29.949036], [2.762447, 2.764385, 37.936814], [2.762118, 2.765552, 45.924592], [-8.2e-05, 5.524292, 23.961668], [-0.000411, 5.525459, 31.949446], [-0.00074, 5.526626, 39.937224], [2.761918, 2.762292, 23.961668], [2.761589, 2.763459, 31.949446], [2.76126, 2.764626, 39.937224], [2.762, 2.762, 0.0], [-0.000247, 5.524875, 27.955557], [-0.000576, 5.526042, 35.943335], [-0.000905, 5.527209, 43.931113], [2.761753, 2.762875, 27.955557], [2.761424, 2.764042, 35.943335], [2.761095, 2.765209, 43.931113], [2.761724, 5.524466, 25.958684], [2.761395, 5.525633, 33.946462], [2.761066, 5.5268, 41.93424], [0.000541, 2.762653, 25.958623], [0.000212, 2.76382, 33.946401], [-0.000117, 2.764987, 41.934179], [2.762112, 5.524117, 21.964652], [2.761783, 5.525284, 29.95243], [2.761454, 5.526451, 37.940208], [2.761125, 5.527618, 45.927986], [5.522966, 2.763097, 29.952491], [5.522637, 2.764264, 37.940269], [5.522308, 2.765431, 45.928047]]}, "structure_after_relaxing_A": {"symbols": ["O", "O", "O", "O", "O", "O", "O", "O", "O", "O", "O", "O", "O", "O", "O", "O", "O", "O", "O", "O", "O", "O", "O", "O", "O", "O", "O", "O", "O", "O", "O", "O", "O", "Ta", "Ta", "Ta", "Ta", "Ta", "Ta", "Ta", "Ta", "Ta", "Ta", "Ta", "K", "K", "K", "Ag", "Ag", "Ag", "K", "K", "Ag", "Ag", "Ag", "O", "O", "O", "O", "O", "O", "O", "O", "O", "O", "O", "O", "O", "O", "O", "O", "O", "O", "O", "O", "O", "O", "O", "O", "O", "O", "O", "O", "O", "O", "O", "O", "O", "O", "O", "O", "O", "O", "O", "Ta", "Ta", "Ta", "Nb", "Nb", "Nb", "Nb", "Nb", "Nb", "Nb", "Ta", "Ta", "Ta", "K", "K", "K", "Na", "Na", "Na", "K", "K", "K", "K", "Na", "Na", "Na"], "cell": [[5.524, 0.0, 0.0], [0.0, 5.524, 0.0], [-0.001069, 0.003793, 47.925001]], "positions": [[1.233542, 1.531538, 47.787559], [1.25953, 1.502472, 7.810759], [1.25792, 1.503505, 15.801683], [4.018122, 1.256121, 7.987279], [4.016816, 1.254326, 15.974288], [1.510378, 4.279749, 47.902293], [1.505878, 4.267879, 7.987065], [1.507226, 4.268977, 15.973818], [4.26447, 4.021528, 8.163586], [4.266352, 4.0193, 16.147949], [0.069806, 0.115378, 1.993614], [0.088741, 0.142979, 9.983965], [0.083369, 0.135573, 17.971149], [2.645212, 2.692539, 1.996855], [2.618862, 2.673316, 9.983965], [2.625317, 2.678137, 17.970171], [1.256707, 1.505132, 4.148738], [1.25953, 1.502472, 12.157172], [1.250117, 1.510427, 20.128805], [4.015291, 1.251023, 3.991603], [4.018122, 1.256121, 11.980651], [4.013069, 1.253708, 19.96986], [1.511083, 4.271385, 3.992105], [1.505878, 4.267879, 11.980865], [1.509384, 4.27485, 19.969903], [4.271332, 4.01492, 3.830899], [4.26447, 4.021528, 11.804345], [4.265832, 4.019471, 19.815027], [5.439055, 5.386099, 5.989966], [5.435259, 5.381021, 13.977551], [2.900202, 2.846833, 5.990876], [2.905138, 2.850684, 13.977551], [2.875602, 2.830325, 21.964127], [0.003124, 0.008467, -0.005376], [0.0, 5.524, 7.987172], [-0.000376, 5.522953, 15.974011], [2.762, 2.762, 7.987172], [2.762225, 2.761749, 15.974322], [-0.00024, 5.521699, 3.993342], [0.0, 5.524, 11.980758], [-0.001981, 5.521359, 19.967513], [2.764388, 2.762314, 3.993562], [2.762, 2.762, 11.980758], [2.756001, 2.758047, 19.96893], [2.783716, 5.502705, 1.985568], [2.783319, 5.502613, 9.983965], [2.782398, 5.501466, 17.971932], [0.012425, 2.752486, 1.97925], [0.015, 2.747021, 9.983965], [0.01125, 2.746579, 17.972703], [2.740726, 0.021337, 5.989443], [2.740681, 0.021387, 13.977551], [5.511016, 2.775066, 5.98905], [5.509, 2.776979, 13.977551], [5.503723, 2.763708, 21.981963], [1.237295, 1.522341, 23.879964], [1.217032, 1.546056, 31.948612], [1.214145, 1.549828, 39.924368], [4.013772, 1.249333, 23.983904], [4.006929, 1.248007, 31.950089], [4.005304, 1.250303, 39.93726], [4.009408, 1.251702, -0.022481], [1.514353, 4.271952, 23.98399], [1.516249, 4.278911, 31.948803], [1.514758, 4.281289, 39.936302], [4.288751, 3.994978, 24.096311], [4.306146, 3.980861, 31.95028], [4.303285, 3.984569, 39.948606], [4.287569, 3.999251, 0.085046], [0.037543, 5.584857, 25.957477], [0.000275, 5.525763, 33.942936], [0.013864, 5.543537, 41.929792], [2.699927, 2.723411, 25.965299], [2.760402, 2.7637, 33.949856], [2.74365, 2.750751, 41.936486], [1.514263, 1.245359, 27.993135], [1.514988, 1.247277, 35.943963], [1.503746, 1.259468, 43.967691], [4.300655, 1.542834, 27.955006], [4.306147, 1.5468, 35.942373], [4.301, 1.541865, 43.929337], [1.218146, 3.98433, 27.956617], [1.216702, 3.981284, 35.944297], [1.222317, 3.987585, 43.930796], [4.015386, 4.270606, 27.923821], [4.007861, 4.280808, 35.942707], [4.008859, 4.281038, 43.886972], [5.454172, 5.409633, 21.967939], [5.512888, 5.517314, 29.956043], [5.522574, 5.526321, 37.943733], [5.48158, 5.464171, 45.929027], [2.770043, 2.772815, 29.949722], [2.762447, 2.764385, 37.936814], [2.82416, 2.806517, 45.920857], [-0.008809, 5.512507, 23.966411], [-0.000411, 5.525459, 31.949446], [-0.001196, 5.529085, 39.937186], [2.762766, 2.763037, 23.967982], [2.761589, 2.763459, 31.949446], [2.75876, 2.765032, 39.937047], [2.754684, 2.759832, -0.005542], [0.00048, 5.528278, 27.956196], [-0.000576, 5.526042, 35.943335], [-0.003109, 5.523306, 43.930032], [2.756365, 2.760056, 27.957129], [2.761424, 2.764042, 35.943335], [2.764852, 2.767239, 43.929796], [2.763076, 5.519693, 25.96657], [2.761395, 5.525633, 33.946462], [2.757519, 5.530482, 41.933109], [0.011541, 2.741635, 25.972819], [0.000212, 2.76382, 33.946401], [0.001961, 2.76251, 41.933528], [2.738866, 5.543529, 21.97622], [2.764966, 5.521447, 29.953443], [2.761454, 5.526451, 37.940208], [2.757816, 5.531428, 45.918669], [5.521125, 2.765063, 29.953924], [5.522637, 2.764264, 37.940269], [5.509502, 2.781554, 45.916554]]}}, "run_times": ["r²SCAN relaxation of a strained layer in the DFT code, 4 runs (20 atoms): 43 to 78 s each on 16 vCPUs (AMD EPYC).", "r²SCAN bands and permittivity of a strained layer in the DFT code, 2 runs (20 atoms): 71 to 114 s each on 16 vCPUs (AMD EPYC).", "r²SCAN, HSE06, dielectric-dependent hybrid and spin–orbit levels of a strained layer in the DFT code, 2 runs (20 atoms): 95 to 115 s each on 16 vCPUs (AMD EPYC).", "r²SCAN relaxation of the superlattice (120 atoms): 216 s on 16 vCPUs (Intel Xeon)."]}